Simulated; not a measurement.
{"formula": "Cd2SiO4", "space_group": "Fddd", "property": "the elastic constants, and the bulk, shear and Young's moduli", "method": {"name": "small strains, starting from the crystal as relaxed in revPBE+D3", "program": "our DFT code", "run_in": "revPBE+D3", "as_run": ["Our DFT code strained the relaxed crystal, in revPBE+D3."], "by_quantity": ["bulk modulus: revPBE+D3, Hill's mean"], "in_general": "The cell is strained slightly along each independent direction, its atoms are relaxed, and the elastic constants are read from the stresses, in the ground state's own method and magnetic order. The moduli are Hill's means for a dense polycrystal at 0 K. They say how a perfect crystal gives at first, and nothing of when it yields or breaks. Our DFT code, VASP or ABINIT gives the forces and stresses, and our own scripts fit the constants to them. Outside our DFT code they also relax the atoms, and they correct VASP's stress for its cutoff."}, "notes": ["Our DFT code strained the relaxed crystal, in revPBE+D3."], "structure": {"origin_choice": 2, "cell": {"a": 6.049, "b": 9.842, "c": 11.945}, "sites": [["Cd", "16f", 0.125, 0.4417, 0.125], ["Si", "8a", 0.125, 0.125, 0.125], ["O", "32h", 0.0303, 0.2704, 0.4492]], "relaxed_in": "revPBE+D3", "starting_structure": "a calculated one from the Materials Project"}, "values": {"bulk_modulus_in_GPa": 116, "shear_modulus_in_GPa": 41, "Young's_modulus_in_GPa": 109}, "notes_on_the_results": {"notes": ["Elastic constants in GPa (atoms relaxed under strains of about 1%, x along a and y in the plane of a and b): C₁₁ = 177, C₁₂ = 61.0, C₁₃ = 124, C₂₂ = 150, C₂₃ = 73.6, C₃₃ = 261, C₄₄ = 20.7, C₅₅ = 51.0, C₆₆ = 38.2.", "A polycrystal, by Hill's mean: bulk modulus 116 GPa, shear modulus 40.6 GPa, Young's modulus 109 GPa, Poisson's ratio 0.34."]}, "run_times": {"this_calculation": ["Our DFT code, revPBE+D3 relaxation in a fixed cell for the elastic constants, 6 runs (14 atoms, 5×5×5 k-mesh): from 6 s (4 steps) to 11 s (5 steps) on 16 vCPUs, summing to 50 s.", "Our DFT code, revPBE+D3 relaxation in a fixed cell for the elastic constants (14 atoms, 5×5×5 k-mesh, 2 steps): 8 s on 4 vCPUs (Intel Xeon).", "Together these used 14 vCPU-minutes."]}}